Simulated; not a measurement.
{"title": "Si dissolved in Ta₂C", "series": ["Guests in Ta₂C, between the sites", "Guests in Ta₂C, on the C site", "Guests in Ta₂C, on the Ta site", "Si in conducting carbides, between the sites", "Si in conducting carbides, on a metal's site", "Si in conducting carbides, on a non-metal's site"], "method": "Plane-wave PAW DFT in our DFT code, in a neutral periodic cell of the ideal crystal, of fixed size, at 0 K, with no zero-point energy or spin–orbit coupling. The learned potential PET-OMat-S 1.0 proposed starting structures, and gives none of the values. r²SCAN relaxed them with quicker settings: a 2×2×2 k-mesh, a smearing of 0.2 eV, coarser grids, larger cores for a host's late metals, and plane waves that fade out around 390 eV. r²SCAN's energies are single points at those structures, on a 6×6×6 mesh (interpolated from a coarser one) with that cutoff at 390 eV and a search for lower electronic and magnetic states, and are extrapolated from a smearing of 0.1 eV to none. PBEsol, RPBE and optB86b-vdW gave single points on the coarse mesh, with spin only where r²SCAN has moments and with those structures stretched to each one's own lattice, and take r²SCAN's correction for the mesh. Tantalum has 13 valence electrons.", "definitions": "A solution energy is that of putting one guest atom in the crystal, and is positive where that costs energy. The guest comes from diamond-cubic Si. A removed host atom goes to a reservoir at either of two limits. Each is where the host meets that pure element (body-centred cubic Ta; diamond) or, if that comes first, where the other element's vacancies cost nothing. Each method has its own limits, which are named as in r²SCAN. These are outer bounds, which ignore antisites, the host's other compounds and any that the guest would form. A relaxation volume is by how much the defect would swell the crystal at a fixed shape (which the bulk modulus also assumes), from the cell's pressure. The strain energy is roughly what that swelling would take off the solution energy, and hasn't been taken off. A route's highest saddle includes the making of any vacancy, and so is its activation energy in equilibrium, along its easiest direction. Routes and sites that aren't listed aren't compared, and may be lower.", "known_errors": "These solution energies haven't been checked against measurements. Interstitials' barriers in compounds haven't been checked against measurements. In compounds, activation energies were on average 51% off the measured ones, and 9 of 10 were too high. That misses our mark for the values. In tests, a final mesh 1.6 times as dense moved 9 solution energies by 0.03 eV on average (0.9% of their size, and 0.06 eV at most). Cells of twice the size moved 15 solution energies by 0.05 eV on average (1.4% of their size, and 0.19 eV at most). VASP in our DFT code's place moved 9 solution energies by 0.01 eV on average (0.3% of their size, and 0.03 eV at most).", "host": {"name": "Ta₂C", "structure": "anti-CdI₂ type", "space_group": "P-3m1 (164)", "r²SCAN lattice constants, Å": [3.11, 3.11, 4.942], "r²SCAN bulk modulus, GPa": 270, "supercell": "108 sites, at least 11.85 Å from their images", "formation energy, eV per atom": {"r²SCAN": -0.73, "PBEsol": -0.67, "RPBE": -0.66, "optB86b-vdW": -0.66}, "r²SCAN mean Bader charges, e": {"Ta": 1.0, "C": -2.01}, "r²SCAN chemical potentials, in eV from the pure elements'": {"Ta-rich": {"Ta": 0.0, "C": -2.19}, "C-rich": {"Ta": -1.1, "C": 0.0}}}, "sites": {"on the Ta site": {"solution energy, eV": {"against pure Ta": {"r²SCAN": 3.15, "PBEsol": 2.77, "RPBE": 2.94, "optB86b-vdW": 2.9}, "Ta-rich": {"r²SCAN": 3.15, "PBEsol": 2.77, "RPBE": 2.94, "optB86b-vdW": 2.9}, "C-rich": {"r²SCAN": 2.05, "PBEsol": 1.77, "RPBE": 1.95, "optB86b-vdW": 1.9}}, "agreement": "r²SCAN, PBEsol, RPBE and optB86b-vdW put its value against pure Ta from 2.77 to 3.15 eV, a spread of 12% of r²SCAN's value.", "in r²SCAN": {"guest's nearest atoms' distances, Å": {"C": [2.44, 2.45, 2.45], "Ta": [2.74, 2.74, 2.74, 3.08, 3.08, 3.08, 3.08, 3.09, 3.09]}, "guest's Bader charge, e": -0.19, "guest's Bader volume, Å³": 16.1, "guest's moment, μB": 0.0, "relaxation volume, Å³": -3.5, "those distances in the perfect crystal, Å": {"C": [2.19, 2.19, 2.19]}, "guest's distance from the site, Å": 0.39, "largest move of a host atom, Å": 0.06, "strain energy of the fixed cell, eV": 0.01, "atoms around the guest (x y z from it, Å)": "C -1.55 -0.89 1.66; C 1.56 -0.90 1.66; C 0.00 1.80 1.66; Ta 0.00 -1.80 -2.06; Ta -1.56 0.90 -2.06; Ta 1.56 0.90 -2.06; Ta -1.54 -2.64 0.40; Ta 1.54 -2.64 0.40; Ta -3.06 -0.01 0.40; Ta 3.06 -0.01 0.40; Ta 1.52 2.65 0.40; Ta -1.52 2.65 0.40; Ta 0.00 -1.76 2.89; Ta -1.53 0.89 2.89; Ta 1.53 0.89 2.89"}}, "on the C site": {"solution energy, eV": {"against pure C": {"r²SCAN": 4.22, "PBEsol": 3.98, "RPBE": 3.97, "optB86b-vdW": 4.04}, "Ta-rich": {"r²SCAN": 2.02, "PBEsol": 1.98, "RPBE": 1.98, "optB86b-vdW": 2.05}, "C-rich": {"r²SCAN": 4.22, "PBEsol": 3.98, "RPBE": 3.97, "optB86b-vdW": 4.04}}, "agreement": "r²SCAN, PBEsol, RPBE and optB86b-vdW put its value against pure C from 3.97 to 4.22 eV, a spread of 6% of r²SCAN's value.", "in r²SCAN": {"guest's nearest atoms' distances, Å": {"Ta": [2.35, 2.35, 2.35, 2.35, 2.35, 2.35]}, "guest's Bader charge, e": -0.99, "guest's Bader volume, Å³": 14.5, "guest's moment, μB": 0.0, "relaxation volume, Å³": 11.4, "those distances in the perfect crystal, Å": {"Ta": [2.19, 2.19, 2.19, 2.19, 2.19, 2.19]}, "guest's distance from the site, Å": 0.0, "largest move of a host atom, Å": 0.16, "strain energy of the fixed cell, eV": 0.07, "atoms around the guest (x y z from it, Å)": "Ta -1.67 -0.97 1.33; Ta 1.67 -0.97 1.33; Ta -1.67 0.97 -1.33; Ta 0.00 -1.93 -1.34; Ta 0.00 1.93 1.33; Ta 1.67 0.97 -1.34; C 1.57 -2.72 0.00; C -1.57 -2.72 0.00; C -3.14 0.00 0.00; C 3.14 0.00 0.00; C -1.57 2.72 0.00; C 1.57 2.72 0.00"}}, "added, as an interstitial": {"solution energy, eV": {"r²SCAN": 4.04, "PBEsol": 3.42, "RPBE": 3.74, "optB86b-vdW": 3.58}, "agreement": "r²SCAN, PBEsol, RPBE and optB86b-vdW put it from 3.42 to 4.04 eV, a spread of 15% of r²SCAN's value.", "in r²SCAN": {"form": "The guest is on a site of C, 0.12 Å from its centre. An atom of C (2.5 Å from the guest) lies off the sites, 2.2 Å from an atom of Ta.", "guest's nearest atoms' distances, Å": {"Ta": [2.32, 2.32, 2.32, 2.38, 2.38, 2.38], "C": [2.53]}, "guest's Bader charge, e": -0.74, "guest's Bader volume, Å³": 13.6, "guest's moment, μB": 0.0, "relaxation volume, Å³": 14.0, "atoms around the guest (x y z from it, Å)": "Ta 0.00 1.97 1.23; Ta 1.71 -0.99 1.23; Ta -1.71 -0.98 1.23; Ta 0.00 -1.90 -1.42; Ta -1.65 0.95 -1.42; Ta 1.65 0.95 -1.42; C 0.00 0.00 -2.53; C 3.15 0.00 -0.11; C 1.58 -2.73 -0.11; C 1.57 2.73 -0.11; C -1.58 -2.73 -0.11; C -3.15 0.00 -0.11; C -1.57 2.73 -0.11", "strain energy of the fixed cell, eV": 0.11}}}, "compared": {"Ta-rich": {"lowest of these sites": {"r²SCAN": "C site", "PBEsol": "C site", "RPBE": "C site", "optB86b-vdW": "C site"}, "each route's highest saddle over the guest on its lowest site, eV": {"as an interstitial": {"r²SCAN": 5.52, "PBEsol": 5.04, "RPBE": 5.03, "optB86b-vdW": 5.06}, "by Ta vacancies": {"r²SCAN": 9.17, "PBEsol": 9.09, "RPBE": 8.62, "optB86b-vdW": 8.83}}, "lowest of these routes": {"r²SCAN": "as an interstitial", "PBEsol": "as an interstitial", "RPBE": "as an interstitial", "optB86b-vdW": "as an interstitial"}}, "C-rich": {"lowest of these sites": {"r²SCAN": "Ta site", "PBEsol": "Ta site", "RPBE": "Ta site", "optB86b-vdW": "Ta site"}, "each route's highest saddle over the guest on its lowest site, eV": {"as an interstitial": {"r²SCAN": 5.49, "PBEsol": 5.26, "RPBE": 5.07, "optB86b-vdW": 5.21}, "by Ta vacancies": {"r²SCAN": 6.94, "PBEsol": 7.31, "RPBE": 6.67, "optB86b-vdW": 6.99}}, "lowest of these routes": {"r²SCAN": "as an interstitial", "PBEsol": "as an interstitial", "RPBE": "as an interstitial", "optB86b-vdW": "as an interstitial"}}}, "run_times": ["r²SCAN relaxation of the perfect supercell, in our DFT code (108 atoms): 64 s on 16 vCPUs (AMD EPYC).", "r²SCAN single points at the full cutoff, on the fine mesh with a search for lower electronic states, and on the coarse mesh, in our DFT code, 10 runs (108 to 109 atoms): 477 to 1,919 s each on 16 vCPUs (AMD EPYC, Intel Xeon).", "single points in PBEsol, RPBE, optB86b-vdW, in our DFT code, 4 runs (108 to 109 atoms): 114 to 807 s each on 8 vCPUs (AMD EPYC, Intel Xeon).", "relaxations of a reference crystal or molecule in each functional, in our DFT code, 8 runs (1 to 8 atoms): 4 to 23 s each on 8 vCPUs (AMD EPYC).", "a search for single sites' forms with the learned potential PET-OMat-S 1.0, which only proposes structures, 2 runs (108 atoms): 44 to 55 s each on 4 vCPUs (AMD EPYC).", "r²SCAN relaxations of one site, in our DFT code, 2 runs (108 atoms): 94 to 252 s each on 8 vCPUs (Intel Xeon).", "a search for forms and paths with the learned potential PET-OMat-S 1.0, which only proposes structures, 2 runs (109 atoms): 1,087 to 1,122 s each on 8 vCPUs (AMD EPYC, Intel Xeon).", "a stretch of the search for the lowest path, which is many r²SCAN relaxations and elastic bands, in our DFT code, 5 runs (109 atoms): 98 to 2,935 s each on 16 vCPUs (AMD EPYC, Intel Xeon).", "a search for forms and paths with the learned potential PET-MAD-S 1.6, which only proposes structures (109 atoms): 3,294 s on 8 vCPUs (AMD EPYC).", "single points in HSE06, in our DFT code (109 atoms): 39 s on one H100."]}